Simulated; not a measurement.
{"formula": "CaTeF6", "space_group": "Fm-3m", "property": "band gap", "method": {"name": "HSE06, without phonons or spin–orbit coupling, but for the values that name the coupling", "program": "dft", "known_error": "In our tests on ten ionic halides to which it gave 4 to 6 eV, HSE06 was 1.1 to 2.6 eV narrower than the measured band gap."}, "notes": ["The change that spin–orbit coupling makes to the gap is from HSE06 made self-consistent with it."], "values": {"band_gap_eV": 5.75, "gap_type": "direct", "valence_top_at": "L", "conduction_bottom_at": "L", "least_direct_gap_eV": 5.75, "band_gap_with_spin_orbit_eV": 5.41, "least_direct_gap_with_spin_orbit_eV": 5.41}, "structure": {"cell": {"a": 8.66}, "sites": [["Ca", "4a", 0, 0, 0], ["Te", "4b", 0.5, 0.5, 0.5], ["F", "24e", 0.2602, 0, 0]], "relaxed_in": "r²SCAN", "starting_structure": "a calculated one, made by putting other elements into a structure from the Materials Project or the Crystallography Open Database and relaxing it with the learned potential PET-OMat"}, "ground_state": {"method": "r²SCAN", "program": "dft", "energy_above_hull_meV_per_atom": 105, "band_gap_eV": 4.87, "band_gap_with_spin_orbit_eV": 4.52, "magnetic_order": "none"}, "run_times": {"this_property": ["HSE06 single point with band energies, 2 runs (8 atoms, 3×3×3 k-mesh): 7 s (bands at 1 k-point) and 8 s (bands at 3 k-points) on 16 vCPUs (AMD EPYC).", "HSE06+SOC single point with band energies (8 atoms, 3×3×3 k-mesh, bands at 1 k-point): 48 s on 16 vCPUs (AMD EPYC).", "Together these used 17 vCPU-minutes."]}}